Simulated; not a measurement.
{"formula": "CaAuInAl", "space_group": "Cmc2_1", "property": "orbital make-up of the electronic states", "method": {"name": "r²SCAN, with Löwdin's projections of the states", "program": "our DFT code", "known_error": "In our tests on 61 crystals, our DFT code and VASP agreed within 0.05 eV on a centre and 1 point on a share nine times in ten, but another choice of orbitals often changes a share by 10 to 60% of itself, and typically moves a centre by 0.1 eV, or by 0.3 for an early metal's d and 0.7 for a metal's p."}, "notes": ["Our DFT code projects the states on free atoms' orbitals, made orthogonal by Löwdin's method, and our own script averages over energy, so counts and shares are approximate.", "A shell's centre is the mean energy of the middle 80% of its filled states, over all its element's atoms, and its marks are the means around their 10% and 90% points. Its count includes its share of the bonds, so a formally empty shell has one too.", "Energies are from the Fermi level, and states are counted down to −12 eV, or −17 for In 5s, In 5p and Al 3p. A shell may have gaps between its marks, so its centre is a mean and needn't be a level. Weight in a distant band can pull a mark far out, and the centre too.", "Densities of states are of both spins, and are converged to about 5%, except beside narrow peaks and in dips. Those at the Fermi level are averaged over about 0.1 eV, so beside a steep edge they take in its tail.", "The rest of the states lies in shells that aren't named, such as most elements' outer s, or in no orbital, as between the atoms. Most metals' empty p shells aren't projected on, so their neighbours' counts and shares take in part of that weight.", "The empty d shell of Ca is projected on for the shares, and not for the counts.", "The d shell of Ca is wide enough to take in part of the neighbours' states, so its weight at the Fermi level can be too high.", "These states are calculated without spin–orbit coupling, which would split Au 5d and In 5p."], "values": {"filled_shells": {"Au 5d": {"electrons_per_atom": 9.6, "centre_eV": -5.4, "lower_mark_eV": -6.2, "upper_mark_eV": -4.3}, "In 5s": {"electrons_per_atom": 1.3, "centre_eV": -5.83, "lower_mark_eV": -8.6, "upper_mark_eV": -1.8}, "In 5p": {"electrons_per_atom": 2.6, "centre_eV": -2.88, "lower_mark_eV": -6.7, "upper_mark_eV": -0.5}, "Al 3p": {"electrons_per_atom": 2.5, "centre_eV": -2.96, "lower_mark_eV": -7.0, "upper_mark_eV": -0.6}}, "states_at_the_fermi_level_per_eV_per_atom": 0.28, "mean_states_per_eV_per_atom_in_ranges_from_the_fermi_level": {"−1.5 to 0 eV": 0.43, "−0.3 to 0 eV": 0.33, "0 to 0.3 eV": 0.28, "0 to 1.5 eV": 0.3}, "shares_at_the_fermi_level_percent": {"Ca 3d": 28, "In 5p": 26, "Al 3p": 24, "Au 5d": 4, "In 5s": 3, "the rest": 16}, "states_at_the_fermi_level_per_eV_per_atom_of_its_element": {"Ca 3d": 0.31, "Au 5d": 0.046, "In 5s": 0.031, "In 5p": 0.28, "Al 3p": 0.26}}, "structure": {"cell": {"a": 4.487, "b": 10.616, "c": 7.283}, "sites": [["Ca", "4a", 0, 0.076, 0], ["Au", "4a", 0, 0.2105, 0.4796], ["In", "4a", 0, 0.3788, 0.1848], ["Al", "4a", 0, 0.3478, 0.7919]], "relaxed_in": "r²SCAN", "starting_structure": "a calculated one from the Open Quantum Materials Database"}, "ground_state": {"method": "r²SCAN", "program": "our DFT code", "energy_above_hull_meV_per_atom": 44, "magnetic_order": "none"}, "notes_on_the_results": {"notes": ["Within 1.5 eV of the Fermi level the density of states, per eV and atom and averaged over about 0.1 eV, is highest (0.56) at the upper end of that range. Within 1.5 eV of the Fermi level it is lowest (0.17) at +0.60 eV."]}, "run_times": {"this_property": ["Our DFT code, r²SCAN single point with density of states, 2 runs (8 atoms, 405 k-points, 2,304-point k-mesh for the density of states): 53 to 73 s each on 16 vCPUs (Intel Xeon).", "Of these, the runs added for the analysis of the shells (methods run: r²SCAN) used 19 vCPU-minutes.", "Of these, the runs added for the analysis of the Fermi level (methods run: r²SCAN) used 14 vCPU-minutes.", "A calculation may also rest on runs that weren't added for it."]}}